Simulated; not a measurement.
{"formula": "BaCaSn2O6", "space_group": "Pmn2_1", "property": "band gap", "method": {"name": "HSE06, without phonons or spin–orbit coupling, but for the values that name the coupling", "program": "dft", "known_error": "In our tests on 31 oxides and halides of Zn, Cd, Ga, In, Ge, Sn or Sb, HSE06's gap was nearly always narrower than the measured one, by 0.55 eV on average."}, "notes": ["HSE06's band edges were sought on its k-mesh, at points where the ground state's bands lie at or near their edges, and where its own levels pointed to a narrower gap. So a place that symmetry doesn't fix is usually taken from those bands, and is only rough.", "The change that spin–orbit coupling makes to the gap is from HSE06 made self-consistent with it.", "Coordinates of k are in the reciprocal axes of the conventional cell."], "structure": {"cell": {"a": 8.077, "b": 5.786, "c": 5.717}, "sites": [["Ba", "2a", 0, 0.2429, 0], ["Ca", "2a", 0, 0.702, 0.4816], ["Sn", "4b", 0.2489, 0.7552, 0.998], ["O", "2a", 0, 0.2803, 0.5459], ["O", "2a", 0, 0.7591, 0.9039], ["O", "4b", 0.2039, 0.9614, 0.2895], ["O", "4b", 0.2177, 0.4923, 0.2402]], "relaxed_in": "r²SCAN", "starting_structure": "a calculated one from the Open Quantum Materials Database"}, "values": {"band_gap_eV": 3.35, "gap_type": "indirect, but nearly direct", "valence_top_at": "near k = (0, 0.48, 0.46)", "conduction_bottom_at": "Γ", "least_direct_gap_eV": 3.36, "least_direct_gap_at": "Γ", "band_gap_with_spin_orbit_eV": 3.35, "least_direct_gap_with_spin_orbit_eV": 3.36}, "ground_state": {"method": "r²SCAN", "program": "dft", "energy_above_hull_meV_per_atom": 46, "band_gap_eV": 2.44, "band_gap_with_spin_orbit_eV": 2.44, "magnetic_order": "none"}, "run_times": {"this_property": ["HSE06 single point with band energies, 2 runs (20 atoms, bands at 1 k-point): 23 s (18 k-points) and 47 s (32 k-points) on 16 vCPUs (AMD EPYC).", "HSE06+SOC single point with band energies (20 atoms, 18 k-points, bands at 1 k-point): 84 s on 32 vCPUs (AMD EPYC).", "Together these used 63 vCPU-minutes."]}}